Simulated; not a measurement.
{"series": "The resistance of the (11-28)[1-100] symmetric tilt boundary in hcp conductors", "what_changes": "the conductor, and with it any crystal structure and the boundary's lowest form, such as which element lies on its plane", "about": "These values are gathered from the members' own records, and the series may have further members that aren't given here. A pair of members is compared in the methods that have both. The methods disagree on it if two put it in opposite orders, each by more than any stated margin, and it's otherwise too close to tell if one is within that margin. Signs are counted likewise. A percentage is null where the mean size is within the margin. Agreement between methods doesn't show that they're right.", "quantities": [{"quantity": "the specific resistance at 300 K, in fΩ m²", "methods_and_checks": [{"for": ["Co (hcp)"], "about": "The resistance leaves out the perfect crystals' ballistic one. In a magnet each spin's resistance is found alone, and the two are combined in parallel. This method missed its lab check. As a share of what measured polycrystals show for each boundary crossed, which is itself uncertain by up to twofold, the median resistance of clean coincidence boundaries was about 90% in Al, 20% in Cu and 20% in Ni. Against less certain measurements it was about 50% in Au and 80% in Mo. Aluminium's coherent twin resisted 9 times as much as in its one measurement, in each of two programs. Earlier studies by this method missed too, as real boundaries in bulk metals resisted more than the calculated ones."}, {"for": ["Ru (hcp)", "Zr (hcp)"], "about": "Landauer transmission from plane-wave DFT, in r²SCAN, PBEsol and LAK (the meta-GGA of Lebeda, Aschebrock and Kümmel), across one flat, ordered boundary that r²SCAN relaxed from potentials' proposals. The resistance leaves out the perfect crystals' ballistic one. This method missed its lab check. As a share of what measured polycrystals show for each boundary crossed, which is itself uncertain by up to twofold, the median resistance of clean coincidence boundaries was about 90% in Al, 20% in Cu and 20% in Ni. Against less certain measurements it was about 50% in Au and 80% in Mo. Aluminium's coherent twin resisted 9 times as much as in its one measurement, in each of two programs. Earlier studies by this method missed too, as real boundaries in bulk metals resisted more than the calculated ones."}], "members": [{"member": "Co (hcp)"}, {"member": "Ru (hcp)", "note": "In the transmission's longer slab r²SCAN leaves a force of 0.13 eV/Å on a relaxed atom.", "r²SCAN": 0.74, "PBEsol": 0.735, "LAK": 0.754}, {"member": "Zr (hcp)", "note": "Its disturbed atoms lie in separate layers, or spread over more than 9 Å, so it may include a fault beside the named boundary, and its values are those of the whole. The bicrystal in which it was searched was distorted even in its grains' middles, so thicker grains may have another form.", "r²SCAN": 3.01, "PBEsol": 2.99, "LAK": 3.2}]}]}